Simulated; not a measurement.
{"formula": "Pr2Co2I", "space_group": "P6_3/mmc", "property": "surface energy and work function", "of": {"face": "(1 0 -1 1)", "termination": "Pr, with Co at 0.20 Å, Co at 0.77 Å, Pr at 0.98 Å and I at 1.07 Å beneath it as cut"}, "method": {"name": "r²SCAN+rVV10 on a slab", "program": "our DFT code", "known_error": "In our r²SCAN tests on four faces of Fe and Ni, work functions were 0.25 to 1.0 eV too low, and Fe's mean surface energy matched measurement; other magnets' are untested."}, "notes": ["The slab was started in the crystal's magnetic order, and no other was tried at the face.", "The surface stress is rough: in our test on one face of a metal, it went from 0.8 to 1.9 N/m with the mesh and the thickness.", "The moments are sizes, for each element's outermost atoms, however deep those lie. Each is within a sphere whose radius is about 0.4 of its atom's shortest bond, so a change in that bond at the face changes the value by that alone.", "The cut breaks 13.7 Pr–Co (2.98 to 3.04 Å), 5.5 Pr–I (3.44 Å), 4.1 Co–Co (2.34 Å) and 1.4 Pr–Pr (3.79 Å) bonds per nm², for the two new faces together.", "The slab is bare and stoichiometric. A learned potential (PET-OMat) chose its cut and starting positions, from which r²SCAN+rVV10 relaxed it. A reconstruction may have been missed, and no other thickness was tried.", "The values leave out spin–orbit coupling.", "The remaining notes are on the crystal's structure and ground state.", "Pr is calculated as trivalent, with its 4f electrons held in the core, so their moment and levels are left out. Its PAW file is pslibrary's, regenerated with an added f projector that was set by agreement with VASP.", "The ground state's values with spin–orbit coupling are our DFT code's without it, plus the changes that VASP finds in r²SCAN, since our DFT code can't add it with our PAW files that hold 4f electrons in the core.", "r²SCAN+rVV10 can give a metal moments that are too large, or that the real one lacks, and can choose the wrong order."], "caution": "The crystal's structure or ground state is in some doubt; see the notes after the results.", "structure": {"cell": {"a": 4.057, "c": 17.661}, "sites": [["Pr", "4e", 0, 0, 0.1072], ["Co", "4f", "1/3", "2/3", 0.5025], ["I", "2c", "1/3", "2/3", 0.25]], "relaxed_in": "r²SCAN+rVV10", "starting_structure": "a calculated one from the Materials Project", "slab": {"atoms": 40, "thickness_A": 13.8, "surface_cell": {"a": 4.06, "b": 18.12, "gamma": 83.6}}}, "values": {"surface_energy_J_per_m2": 1.21, "work_function_eV": 3.03, "tensile_surface_stress_averaged_over_directions_N_per_m": 0.5, "outer_atoms_move_out_from_slab_middle_A": {"Pr": 0.0}, "moment_within_spheres_of_topmost_atoms_μB": {"Co": 1.64}, "their_moment_within_spheres_in_the_crystal_μB": {"Co": 1.71}}, "ground_state": {"method": "r²SCAN+rVV10", "program": "our DFT code", "energy_above_hull_meV_per_atom": 0, "magnetic_order_without_4f_moments": "ferromagnetic", "kind_of_order_is_decided_in_this_method": false}, "notes_on_the_results": {"notes": ["The remaining notes are on the crystal's structure and ground state.", "The magnetic order is undecided, since the lowest states are too close to rank with confidence."]}, "run_times": {"this_property": ["The learned potential PET-OMat, first guess at the structure, which DFT may not use (10 atoms): 11 s on 4 vCPUs (Intel Xeon).", "The learned potential PET-OMat, screening and relaxations of candidate slabs, 3 runs (at most 96 atoms): from 36 s (1 face) to 2.9 min (14 faces) on 16 vCPUs, summing to 4.2 min.", "Our DFT code, r²SCAN+rVV10 relaxation in a fixed cell, 4 runs (spin-polarised, cell with vacuum, 6 steps): from 1.7 min (30 atoms, 27 k-points) to 3.7 min (40 atoms, 18 k-points) on 16 vCPUs (AMD EPYC), summing to 9.2 min.", "Our DFT code, r²SCAN+rVV10 single point, 7 runs (spin-polarised): from 90 s (10 atoms, 1,064 k-points) to 6.1 min (40 atoms, 42 k-points, cell with vacuum) on 16 vCPUs (AMD EPYC), summing to 19 min.", "Together these used 8.6 vCPU-hours.", "These runs were for 4 cuts of its faces together."]}}